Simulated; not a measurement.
{"formula": "CaRhZn2Ga", "space_group": "Imm2", "property": "Bader charges", "method": {"name": "r²SCAN, with Bader's analysis of the density", "program": "our DFT code", "known_error": "In our tests on over 100 crystals, our DFT code's and VASP's mean charges of an element differed by 0.01 e in the median, and by about 0.3 e at most, in perchlorates, where our DFT code's match a calculation with all the electrons."}, "notes": ["Sites are numbered by element in the order of the structure's list, and are given only where an element's atoms differ by 0.05 e or more.", "A Bader charge is not an oxidation state: in a salt it's usually smaller, and in an alloy it also counts how the atoms share the space.", "Our own script averages the atoms' charges, and gives any maximum of the density on a bond between two like atoms of a non-metal or metalloid to those atoms.", "Electrons between the atoms, as in an electride, count as an atom's unless the density has a maximum there."], "values": {"mean_charges_e": {"Ca": 1.39, "Rh": -0.86, "Zn": -0.12, "Ga": -0.29}, "charges_of_unlike_sites_e": {"Zn1": -0.28, "Zn2": 0.03}, "mean_basin_volumes_Å3": {"Ca": 13.8, "Rh": 22.2, "Zn": 17.0, "Ga": 19.5}}, "structure": {"cell": {"a": 3.895, "b": 4.122, "c": 11.147}, "sites": [["Ca", "2a", 0, 0, 0], ["Rh", "2b", 0, 0.5, 0.2541], ["Zn", "2a", 0, 0, 0.3887], ["Zn", "2b", 0, 0.5, 0.7483], ["Ga", "2a", 0, 0, 0.617]], "relaxed_in": "r²SCAN", "starting_structure": "a calculated one from the Alexandria database"}, "ground_state": {"method": "r²SCAN", "program": "our DFT code", "energy_above_hull_meV_per_atom": 87, "magnetic_order": "none"}, "run_times": {"this_property": ["Our DFT code, r²SCAN single point with Bader charges (5 atoms, 972 k-points): 33 s on 4 vCPUs (AMD EPYC)."]}}